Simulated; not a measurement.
{"formula": "ZnAuF5", "space_group": "P-1", "property": "Seebeck coefficient against doping and temperature", "of": {"carriers": "electrons"}, "method": {"name": "Boltzmann equation at a constant relaxation time, on HSE06's bands with spin–orbit coupling, as our own script fitted them to its levels and r²SCAN's", "program": "The DFT code and BoltzTraP2 26.3.1", "known_error": "In our only tests with gaps over 1 eV in r²SCAN, on three oxides and TiCoSb, whose gaps reach 2.2 eV, it fell short of all 14 measured coefficients, typically by a third."}, "notes": ["BoltzTraP2 interpolated the bands from 478 k-points that symmetry leaves distinct, and misses further points near the edges by about 1 meV.", "Each mass is that of one parabolic band with as many electrons and the same conductivity or Seebeck coefficient.", "The values without an axis are for grains of all orientations side by side. In so low a symmetry the axes are the conductivity's principal ones, which are found anew at each doping and temperature.", "While one sign of carrier conducts, the coefficient depends on how the relaxation time changes with energy, and not on its length. The second set of values has scattering in proportion to the density of states, which in doped crystals missed measurements by more, nearly always falling short, and sometimes had the wrong sign.", "Doping only moves the Fermi level in the static crystal's bands, which is crude at 10²¹ per cm³. Phonon drag and polarons are left out, and whether the crystal can be so doped or so heated isn't calculated.", "The remaining notes are on the crystal's structure and ground state.", "In our tests on compounds of Rh, Ir, Pd, Pt or Au with oxygen or a halogen, the gap in r²SCAN was typically 30 to 50% narrower than HSE06's, which may itself be too wide."], "caution": "Some of these results are doubtful; see the notes after them.", "structure": {"cell": {"a": 3.826, "b": 4.987, "c": 5.479, "alpha": 91.11, "beta": 98.07, "gamma": 109.31}, "sites": [["Zn", "1a", 0, 0, 0], ["Au", "1g", 0, 0.5, 0.5], ["F", "1d", 0.5, 0, 0], ["F", "2i", 0.1414, 0.3699, 0.8165], ["F", "2i", 0.1875, 0.2345, 0.3429]], "relaxed_in": "r²SCAN", "starting_structure": "a calculated one, made by putting other elements into a structure from the Materials Project or the Crystallography Open Database and relaxing it with the learned potential PET-OMat"}, "values": {"net_doping_per_cm3": [1e+18, 1e+19, 1e+20, 1e+21], "seebeck_coefficient_microvolt_per_K": {"300 K": [-675, -477, -282, -114], "600 K": [-765, -567, -370, -181], "900 K": [-805, -607, -408, -212]}, "seebeck_coefficient_with_scattering_by_density_of_states_microvolt_per_K": {"300 K": [-620, -422, -228, -57], "600 K": [-703, -505, -308, -119], "900 K": [-753, -555, -357, -163]}, "seebeck_coefficient_by_axis_microvolt_per_K": {"best conducting": {"300 K": [-674, -476, -281, -114], "600 K": [-766, -568, -371, -184], "900 K": [-809, -611, -413, -218]}, "second": {"300 K": [-675, -477, -282, -115], "600 K": [-764, -566, -368, -176], "900 K": [-799, -600, -402, -204]}, "third": {"300 K": [-685, -486, -290, -109], "600 K": [-764, -566, -368, -176], "900 K": [-802, -604, -406, -208]}}, "conductivity_over_relaxation_time_1e18_per_ohm_m_s": {"300 K": [0.0095, 0.095, 0.94, 8.3], "600 K": [0.0073, 0.073, 0.72, 6.5], "900 K": [0.0054, 0.054, 0.54, 4.9]}, "conductivity_over_relaxation_time_by_axis_1e18_per_ohm_m_s": {"best conducting": {"300 K": [0.017, 0.17, 1.6, 15], "600 K": [0.013, 0.13, 1.3, 11], "900 K": [0.0096, 0.096, 0.95, 8.8]}, "second": {"300 K": [0.01, 0.1, 1.0, 9.0], "600 K": [0.0079, 0.079, 0.78, 6.9], "900 K": [0.0058, 0.058, 0.57, 5.2]}, "third": {"300 K": [0.0015, 0.015, 0.15, 1.4], "600 K": [0.0012, 0.012, 0.12, 1.1], "900 K": [0.00089, 0.0089, 0.088, 0.8]}}, "fermi_level_above_the_conduction_band_bottom_eV": {"300 K": [-0.14, -0.08, -0.02, 0.07], "600 K": [-0.34, -0.22, -0.1, 0.03], "900 K": [-0.57, -0.39, -0.21, -0.02]}, "conductivity_mass_in_electron_masses": {"300 K": [3.0, 3.0, 3.0, 3.4], "600 K": [3.9, 3.9, 3.9, 4.4], "900 K": [5.2, 5.2, 5.2, 5.7]}, "seebeck_mass_in_electron_masses": {"300 K": [4.1, 4.1, 4.1, 4.2], "600 K": [4.1, 4.1, 4.1, 4.1], "900 K": [3.7, 3.7, 3.7, 3.6]}, "highest_power_factor_over_relaxation_time_1e10_W_per_m_K2_s": {"300 K": 11, "600 K": 21, "900 K": 22}, "doping_at_that_power_factor_per_cm3": {"300 K": 6e+20, "600 K": 1e+21, "900 K": 1e+21}, "seebeck_coefficient_at_that_power_factor_microvolt_per_K": {"300 K": -145, "600 K": -181, "900 K": -212}, "gap_of_these_bands_eV": 3.89}, "ground_state": {"method": "r²SCAN", "program": "dft", "energy_above_hull_meV_per_atom": 11, "magnetic_order": "none"}, "notes_on_the_results": {"notes": ["The bands are r²SCAN's, corrected by a fit to HSE06's own levels at 77 k-points. Near the edges the fit misses a point that is left out of it by about 2 meV, on average.", "The bands have a gap of 3.89 eV, against a gap of 2.17 eV in r²SCAN with spin–orbit coupling.", "Within 0.3 eV of their bottom, the conduction bands have minima at the zone-boundary point k = (0, 0.5, −0.5) (one valley). Here k is in the reciprocal axes of the conventional cell. Valleys with a barrier of under 15 meV between them count as one.", "The highest power factor is sought among the dopings of 10¹⁷ to 10²¹ per cm³ that give the coefficient the carriers' own sign, and leave the Fermi level within 0.5 eV of the gap. At 600 and 900 K it is still rising at one of those limits."]}, "run_times": {"this_property": ["r²SCAN+SOC single point with band energies, 5 runs (7 atoms, 90 k-points): from 7 s (bands at 31 k-points) to 13 s (bands at 153 k-points) on 16 vCPUs (AMD EPYC), summing to 51 s.", "Gaussian-process model of a hybrid's correction to the bands, 3 runs: 2 s each on 4 vCPUs, summing to 6 s.", "HSE06+SOC single point with band energies, 2 runs (7 atoms, 60 k-points, light settings): 25 s (bands at 20 k-points) and 34 s (bands at 26 k-points) on 16 vCPUs (AMD EPYC).", "BoltzTraP2, band interpolation and Boltzmann transport (7 atoms, 6 bands, 478 irreducible k-points): 7 s on 4 vCPUs (Intel Xeon).", "BoltzTraP2, band interpolation and search for valleys (7 atoms, 6 bands, 478 irreducible k-points): 2 s on 4 vCPUs (Intel Xeon).", "Together these used 30 vCPU-minutes."]}}